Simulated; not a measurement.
{"material": "monolayer GeSe on NiSi₂(110)", "family": "contacts to monolayer semiconductors", "design": {"channel": "GeSe", "contact": "NiSi2", "face": "(110)"}, "system": "monolayer GeSe on NiSi₂(110)", "channel": "GeSe", "contact": "NiSi₂", "contact_structure": "fluorite", "contact_face": "(110)", "method": "One unstrained sheet on a slab of the contact, relaxed in r²SCAN+rVV10 by our DFT code, with 0.1 eV of Gaussian smearing, from a structure that the learned potential PET-MAD had chosen and relaxed. The Fermi level and the electrostatic potential are from r²SCAN+rVV10 single points in our DFT code. The work of separation is from r²SCAN+rVV10 single points on the whole and its two parts, in our DFT code. The free sheet's HSE06 band edges, from our DFT code, with corrections for spin–orbit coupling and the k-mesh from r²SCAN+rVV10 in VASP 6.6.1 (our patched build), are placed by the electrostatic potential at the sheet's innermost atoms. The values are the cells' weighted mean.", "check_against_measurements": {"summary": "Against published spectra of 18 monolayers on clean conductors (such as those of Bruix et al.), hole barriers were 0.20 eV off (root mean square, and 0.64 at worst), and the change from one channel to another 0.13 eV off, while three monolayer transistors' electron barriers (Xing et al. and Liu et al.) were 0.16 to 0.63 eV under the calculated ones. The change from one contact to another is much less sure: in those spectra it was 0.23 eV off, no better than predicting no change (0.20), and in devices, mostly of thicker flakes that were calculated as one sheet, it was 0.34 eV off against 0.42, a gain that rests on one laboratory's series, with only 5 of 14 large calculated changes measured at half their size or more. One more measured contact gave no result, as its relaxation didn't settle. A later comparison, with one spectrum each of MoSSe, WSSe, PtTe₂, phosphorene, arsenene and PbI₂ (such as that of Sakano et al.), was worse: their hole barriers were 0.38 eV off (0.73 for phosphorene), and a change of channel 0.41 eV, against 0.73 for predicting none. Beyond those, only the dichalcogenides of Mo and W, PtSe₂, InSe and GaSe were compared. The other properties, the metallic compounds and most of the other contacts weren't.", "properties": {"electron barrier": {"bar": "missed, with an error of 0.23 eV in a change of contact in spectra, against 0.20 for predicting no change, though it met the bar in devices and, over all the spectra, for a change of channel", "least_change_taken_as_resolved": "0.45 eV"}, "hole barrier": {"bar": "missed, with an error of 0.23 eV in a change of contact in spectra, against 0.20 for predicting no change, though it met the bar in devices and, over all the spectra, for a change of channel", "least_change_taken_as_resolved": "0.45 eV"}}, "failed": {"a barrier's change between two contacts, against spectra": "an error in a change of 0.23 eV, against a bar of 0.40 and 0.20 for predicting no change, though it beat that against devices"}}, "limits": "This is an ideal, clean and static contact to an undoped sheet, unlike a metal that is evaporated straight onto one. The free sheet's edges are moved rigidly, which leaves out the contact's screening of the gap and the mixing of their states. Barriers read from transistors can be far lower. Only pure Fe, Co and Ni have spin, and no charge density wave is looked for, though a contact's free top layer can relax into one. The sheet can shift one thin slab's work function by up to about 0.3 eV.", "caution": "Some of these results are doubtful; see the notes after them.", "definitions": "The electron barrier is the sheet's conduction edge less the Fermi level, and the hole barrier the Fermi level less its valence edge. The spacing is between the two facing planes of atoms. Each element of the sheet's lower face counts as a plane of its own, and the spacing is to the mean height of whichever lies lower. The work of separation parts the two without letting either relax.", "free_sheet": {"structure": "puckered", "lattice_A": [3.768, 4.628], "ionisation_energy_eV": 5.114, "electron_affinity_eV": 3.244}, "values": {"electron_barrier_eV": null, "hole_barrier_eV": null, "work_function_of_slab_underside_eV": 4.993, "vacuum_level_change_on_adding_sheet_eV": -0.505, "rigid_work_of_separation_J_per_m2": 0.685, "spacing_between_outer_planes_A": 2.751}, "cells": [{"contact_thickness": "5 planes", "contact_strains": [0.0331, -0.0086], "area_A2": 104.64, "weight": 0.5, "values": {"electron_barrier_eV": null, "hole_barrier_eV": null, "work_function_of_slab_underside_eV": 5.047, "vacuum_level_change_on_adding_sheet_eV": -0.509, "rigid_work_of_separation_J_per_m2": 0.689, "spacing_between_outer_planes_A": 2.743}, "largest_force_eV_per_A": 0.01, "structure_from_learned_potential": {"cell_A": [[3.768, 0.0, 0.0], [0.0, 27.767, 0.0], [0.0, 0.0, 27.541]], "symbols": ["Ge", "Ge", "Se", "Se", "Ge", "Ge", "Se", "Se", "Ge", "Ge", "Se", "Se", "Ge", "Ge", "Se", "Se", "Ge", "Ge", "Se", "Se", "Ge", "Ge", "Se", "Se", "Si", "Si", "Si", "Si", "Si", "Si", "Si", "Si", "Si", "Si", "Ni", "Ni", "Ni", "Ni", "Ni", "Si", "Si", "Si", "Si", "Si", "Si", "Si", "Si", "Si", "Si", "Ni", "Ni", "Ni", "Ni", "Ni", "Si", "Si", "Si", "Si", "Si", "Si", "Si", "Si", "Si", "Si", "Ni", "Ni", "Ni", "Ni", "Ni", "Si", "Si", "Si", "Si", "Si", "Si", "Si", "Si", "Si", "Si", "Ni", "Ni", "Ni", "Ni", "Ni", "Si", "Si", "Si", "Si", "Si", "Si", "Si", "Si", "Si", "Si", "Ni", "Ni", "Ni", "Ni", "Ni"], "positions_A": [[1.88, 26.3, 17.861], [3.763, 28.5, 20.541], [1.882, 26.773, 20.37], [3.765, 28.884, 18.028], [1.88, 30.558, 17.626], [3.766, 32.998, 20.355], [1.884, 31.309, 20.189], [3.768, 33.202, 17.794], [1.884, 34.697, 17.055], [3.771, 37.538, 19.966], [1.89, 35.96, 19.425], [3.774, 38.373, 17.598], [1.891, 39.959, 17.062], [3.774, 42.684, 19.849], [1.895, 41.041, 19.415], [3.776, 43.411, 17.44], [1.893, 45.1, 17.08], [3.771, 47.303, 20.058], [1.891, 45.648, 19.593], [3.768, 48.067, 17.665], [1.884, 49.842, 17.598], [3.766, 51.737, 20.488], [1.885, 50.027, 20.168], [3.764, 52.328, 18.02], [0.0, 22.147, 14.601], [0.004, 16.579, 14.537], [0.005, 10.994, 14.573], [0.002, 5.434, 14.604], [0.001, -0.085, 14.65], [3.77, 2.862, 14.636], [3.768, 25.094, 14.649], [3.772, 19.573, 14.648], [3.773, 13.99, 14.586], [3.77, 8.446, 14.586], [1.889, 18.038, 14.672], [1.89, 12.511, 14.672], [1.887, 6.965, 14.656], [1.884, 1.396, 14.537], [1.882, 23.605, 14.546], [1.884, 24.99, 12.754], [1.884, 19.437, 12.754], [1.884, 13.884, 12.754], [1.884, 8.33, 12.754], [1.884, 2.777, 12.754], [1.884, 5.553, 12.754], [1.884, 0.0, 12.754], [1.884, 22.214, 12.754], [1.884, 16.66, 12.754], [1.884, 11.107, 12.754], [0.0, 20.825, 12.609], [0.0, 15.272, 12.609], [0.0, 9.718, 12.609], [0.0, 4.165, 12.609], [0.0, 26.379, 12.609], [3.768, 0.0, 10.8], [3.768, 22.214, 10.8], [3.768, 16.66, 10.8], [3.768, 11.107, 10.8], [3.768, 5.553, 10.8], [0.0, 8.33, 10.8], [0.0, 2.777, 10.8], [0.0, 24.99, 10.8], [0.0, 19.437, 10.8], [0.0, 13.884, 10.8], [1.884, 23.602, 10.833], [1.884, 18.049, 10.833], [1.884, 12.495, 10.833], [1.884, 6.942, 10.833], [1.884, 1.388, 10.833], [1.884, 2.777, 8.9], [1.884, 24.99, 8.9], [1.884, 19.437, 8.9], [1.884, 13.884, 8.9], [1.884, 8.33, 8.9], [1.884, 11.107, 8.9], [1.884, 5.553, 8.9], [1.884, 0.0, 8.9], [1.884, 22.214, 8.9], [1.884, 16.66, 8.9], [3.768, 26.379, 8.979], [3.768, 20.825, 8.979], [3.768, 15.272, 8.979], [3.768, 9.718, 8.979], [3.768, 4.165, 8.979], [0.0, 5.553, 7.0], [0.0, 0.0, 7.0], [0.0, 22.214, 7.0], [0.0, 16.66, 7.0], [0.0, 11.107, 7.0], [0.0, 13.884, 7.0], [0.0, 8.33, 7.0], [0.0, 2.777, 7.0], [0.0, 24.99, 7.0], [0.0, 19.437, 7.0], [1.884, 1.388, 7.128], [1.884, 23.602, 7.128], [1.884, 18.049, 7.128], [1.884, 12.495, 7.128], [1.884, 6.942, 7.128]]}, "structure_after_dft": {"cell_A": [[3.768, 0.0, 0.0], [0.0, 27.767, 0.0], [0.0, 0.0, 27.541]], "symbols": ["Ge", "Ge", "Se", "Se", "Ge", "Ge", "Se", "Se", "Ge", "Ge", "Se", "Se", "Ge", "Ge", "Se", "Se", "Ge", "Ge", "Se", "Se", "Ge", "Ge", "Se", "Se", "Si", "Si", "Si", "Si", "Si", "Si", "Si", "Si", "Si", "Si", "Ni", "Ni", "Ni", "Ni", "Ni", "Si", "Si", "Si", "Si", "Si", "Si", "Si", "Si", "Si", "Si", "Ni", "Ni", "Ni", "Ni", "Ni", "Si", "Si", "Si", "Si", "Si", "Si", "Si", "Si", "Si", "Si", "Ni", "Ni", "Ni", "Ni", "Ni", "Si", "Si", "Si", "Si", "Si", "Si", "Si", "Si", "Si", "Si", "Ni", "Ni", "Ni", "Ni", "Ni", "Si", "Si", "Si", "Si", "Si", "Si", "Si", "Si", "Si", "Si", "Ni", "Ni", "Ni", "Ni", "Ni"], "positions_A": [[1.886, 26.328, 17.725], [3.77, 28.507, 20.452], [1.886, 26.794, 20.249], [3.77, 28.965, 17.963], [1.886, 30.662, 17.621], [3.769, 33.046, 20.332], [1.885, 31.34, 20.175], [3.769, 33.267, 17.791], [1.884, 34.8, 17.068], [3.768, 37.564, 19.969], [1.884, 35.935, 19.471], [3.768, 38.327, 17.568], [1.884, 39.97, 17.074], [3.769, 42.6, 19.908], [1.885, 40.932, 19.474], [3.77, 43.307, 17.469], [1.886, 45.023, 17.098], [3.771, 47.237, 20.065], [1.886, 45.574, 19.619], [3.771, 47.977, 17.647], [1.887, 49.729, 17.485], [3.771, 51.738, 20.381], [1.887, 50.043, 20.039], [3.771, 52.369, 17.934], [-0.0, 22.118, 14.595], [0.0, 16.557, 14.551], [-0.0, 11.002, 14.577], [-0.0, 5.447, 14.615], [0.0, -0.111, 14.632], [3.768, 2.875, 14.625], [3.768, 25.097, 14.629], [3.768, 19.537, 14.63], [3.768, 13.985, 14.583], [3.768, 8.44, 14.584], [1.884, 18.019, 14.643], [1.884, 12.506, 14.645], [1.884, 6.957, 14.632], [1.884, 1.385, 14.543], [1.884, 23.598, 14.555], [1.884, 24.99, 12.747], [1.884, 19.437, 12.747], [1.884, 13.884, 12.747], [1.884, 8.33, 12.747], [1.884, 2.777, 12.747], [1.884, 5.553, 12.747], [1.884, 0.0, 12.747], [1.884, 22.214, 12.747], [1.884, 16.66, 12.747], [1.884, 11.107, 12.747], [0.0, 20.825, 12.625], [0.0, 15.272, 12.625], [0.0, 9.718, 12.625], [0.0, 4.165, 12.625], [0.0, 26.379, 12.625], [3.768, 0.0, 10.813], [3.768, 22.214, 10.813], [3.768, 16.66, 10.813], [3.768, 11.107, 10.813], [3.768, 5.553, 10.813], [0.0, 8.33, 10.813], [0.0, 2.777, 10.813], [0.0, 24.99, 10.813], [0.0, 19.437, 10.813], [0.0, 13.884, 10.813], [1.884, 23.602, 10.829], [1.884, 18.049, 10.829], [1.884, 12.495, 10.829], [1.884, 6.942, 10.829], [1.884, 1.388, 10.829], [1.884, 2.777, 8.912], [1.884, 24.99, 8.912], [1.884, 19.437, 8.912], [1.884, 13.884, 8.912], [1.884, 8.33, 8.912], [1.884, 11.107, 8.912], [1.884, 5.553, 8.912], [1.884, 0.0, 8.912], [1.884, 22.214, 8.912], [1.884, 16.66, 8.912], [3.768, 26.379, 8.988], [3.768, 20.825, 8.988], [3.768, 15.272, 8.988], [3.768, 9.718, 8.988], [3.768, 4.165, 8.988], [0.0, 5.553, 7.046], [0.0, 0.0, 7.046], [0.0, 22.214, 7.046], [0.0, 16.66, 7.046], [0.0, 11.107, 7.046], [0.0, 13.884, 7.046], [0.0, 8.33, 7.046], [0.0, 2.777, 7.046], [0.0, 24.99, 7.046], [0.0, 19.437, 7.046], [1.884, 1.388, 7.134], [1.884, 23.602, 7.134], [1.884, 18.049, 7.134], [1.884, 12.495, 7.134], [1.884, 6.942, 7.134]]}}, {"contact_thickness": "6 planes", "contact_strains": [0.0331, -0.0086], "area_A2": 104.64, "weight": 0.5, "values": {"electron_barrier_eV": null, "hole_barrier_eV": null, "work_function_of_slab_underside_eV": 4.938, "vacuum_level_change_on_adding_sheet_eV": -0.501, "rigid_work_of_separation_J_per_m2": 0.68, "spacing_between_outer_planes_A": 2.76}, "largest_force_eV_per_A": 0.01, "structure_from_learned_potential": {"cell_A": [[3.768, 0.0, 0.0], [0.0, 27.767, 0.0], [0.0, 0.0, 29.436]], "symbols": ["Ge", "Ge", "Se", "Se", "Ge", "Ge", "Se", "Se", "Ge", "Ge", "Se", "Se", "Ge", "Ge", "Se", "Se", "Ge", "Ge", "Se", "Se", "Ge", "Ge", "Se", "Se", "Si", "Si", "Si", "Si", "Si", "Si", "Si", "Si", "Si", "Si", "Ni", "Ni", "Ni", "Ni", "Ni", "Si", "Si", "Si", "Si", "Si", "Si", "Si", "Si", "Si", "Si", "Ni", "Ni", "Ni", "Ni", "Ni", "Si", "Si", "Si", "Si", "Si", "Si", "Si", "Si", "Si", "Si", "Ni", "Ni", "Ni", "Ni", "Ni", "Si", "Si", "Si", "Si", "Si", "Si", "Si", "Si", "Si", "Si", "Ni", "Ni", "Ni", "Ni", "Ni", "Si", "Si", "Si", "Si", "Si", "Si", "Si", "Si", "Si", "Si", "Ni", "Ni", "Ni", "Ni", "Ni", "Si", "Si", "Si", "Si", "Si", "Si", "Si", "Si", "Si", "Si", "Ni", "Ni", "Ni", "Ni", "Ni"], "positions_A": [[1.878, 26.322, 19.757], [3.762, 28.518, 22.436], [1.88, 26.792, 22.266], [3.764, 28.898, 19.922], [1.88, 30.57, 19.524], [3.765, 33.012, 22.246], [1.882, 31.321, 22.082], [3.767, 33.209, 19.687], [1.883, 34.7, 18.943], [3.768, 37.541, 21.854], [1.887, 35.964, 21.304], [3.773, 38.382, 19.491], [1.891, 39.966, 18.953], [3.77, 42.688, 21.746], [1.891, 41.045, 21.304], [3.773, 43.422, 19.342], [1.89, 45.104, 18.967], [3.768, 47.329, 21.938], [1.888, 45.676, 21.466], [3.765, 48.096, 19.552], [1.882, 49.867, 19.487], [3.764, 51.762, 22.379], [1.882, 50.053, 22.056], [3.762, 52.352, 19.912], [0.001, 22.13, 16.475], [0.003, 16.562, 16.412], [0.003, 10.984, 16.448], [0.001, 5.427, 16.476], [0.001, -0.095, 16.524], [3.77, 2.874, 16.511], [3.768, 25.103, 16.523], [3.772, 19.576, 16.514], [3.771, 14.007, 16.463], [3.769, 8.459, 16.462], [1.888, 18.033, 16.566], [1.888, 12.514, 16.565], [1.885, 6.969, 16.549], [1.884, 1.398, 16.429], [1.883, 23.601, 16.441], [1.884, 24.99, 14.65], [1.884, 19.437, 14.65], [1.884, 13.884, 14.65], [1.884, 8.33, 14.65], [1.884, 2.777, 14.65], [1.884, 5.553, 14.65], [1.884, 0.0, 14.65], [1.884, 22.214, 14.65], [1.884, 16.66, 14.65], [1.884, 11.107, 14.65], [0.0, 20.825, 14.461], [0.0, 15.272, 14.461], [0.0, 9.718, 14.461], [0.0, 4.165, 14.461], [0.0, 26.379, 14.461], [3.768, 0.0, 12.663], [3.768, 22.214, 12.663], [3.768, 16.66, 12.663], [3.768, 11.107, 12.663], [3.768, 5.553, 12.663], [0.0, 8.33, 12.663], [0.0, 2.777, 12.663], [0.0, 24.99, 12.663], [0.0, 19.437, 12.663], [0.0, 13.884, 12.663], [1.884, 23.602, 12.736], [1.884, 18.049, 12.736], [1.884, 12.495, 12.736], [1.884, 6.942, 12.736], [1.884, 1.388, 12.736], [1.884, 2.777, 10.824], [1.884, 24.99, 10.824], [1.884, 19.437, 10.824], [1.884, 13.884, 10.824], [1.884, 8.33, 10.824], [1.884, 11.107, 10.824], [1.884, 5.553, 10.824], [1.884, 0.0, 10.824], [1.884, 22.214, 10.824], [1.884, 16.66, 10.824], [3.768, 26.379, 10.77], [3.768, 20.825, 10.77], [3.768, 15.272, 10.77], [3.768, 9.718, 10.77], [3.768, 4.165, 10.77], [0.0, 5.553, 8.869], [0.0, 0.0, 8.869], [0.0, 22.214, 8.869], [0.0, 16.66, 8.869], [0.0, 11.107, 8.869], [0.0, 13.884, 8.869], [0.0, 8.33, 8.869], [0.0, 2.777, 8.869], [0.0, 24.99, 8.869], [0.0, 19.437, 8.869], [1.884, 1.388, 9.012], [1.884, 23.602, 9.012], [1.884, 18.049, 9.012], [1.884, 12.495, 9.012], [1.884, 6.942, 9.012], [1.884, 8.33, 7.0], [1.884, 2.777, 7.0], [1.884, 24.99, 7.0], [1.884, 19.437, 7.0], [1.884, 13.884, 7.0], [1.884, 16.66, 7.0], [1.884, 11.107, 7.0], [1.884, 5.553, 7.0], [1.884, 27.767, 7.0], [1.884, 22.214, 7.0], [0.0, 4.165, 7.1], [0.0, 26.379, 7.1], [0.0, 20.825, 7.1], [0.0, 15.272, 7.1], [0.0, 9.718, 7.1]]}, "structure_after_dft": {"cell_A": [[3.768, 0.0, 0.0], [0.0, 27.767, 0.0], [0.0, 0.0, 29.436]], "symbols": ["Ge", "Ge", "Se", "Se", "Ge", "Ge", "Se", "Se", "Ge", "Ge", "Se", "Se", "Ge", "Ge", "Se", "Se", "Ge", "Ge", "Se", "Se", "Ge", "Ge", "Se", "Se", "Si", "Si", "Si", "Si", "Si", "Si", "Si", "Si", "Si", "Si", "Ni", "Ni", "Ni", "Ni", "Ni", "Si", "Si", "Si", "Si", "Si", "Si", "Si", "Si", "Si", "Si", "Ni", "Ni", "Ni", "Ni", "Ni", "Si", "Si", "Si", "Si", "Si", "Si", "Si", "Si", "Si", "Si", "Ni", "Ni", "Ni", "Ni", "Ni", "Si", "Si", "Si", "Si", "Si", "Si", "Si", "Si", "Si", "Si", "Ni", "Ni", "Ni", "Ni", "Ni", "Si", "Si", "Si", "Si", "Si", "Si", "Si", "Si", "Si", "Si", "Ni", "Ni", "Ni", "Ni", "Ni", "Si", "Si", "Si", "Si", "Si", "Si", "Si", "Si", "Si", "Si", "Ni", "Ni", "Ni", "Ni", "Ni"], "positions_A": [[1.885, 26.344, 19.608], [3.769, 28.518, 22.337], [1.885, 26.804, 22.128], [3.768, 28.99, 19.853], [1.884, 30.688, 19.526], [3.768, 33.074, 22.215], [1.884, 31.361, 22.064], [3.768, 33.293, 19.68], [1.883, 34.827, 18.956], [3.767, 37.583, 21.852], [1.883, 35.949, 21.365], [3.767, 38.321, 19.446], [1.883, 39.964, 18.954], [3.768, 42.596, 21.784], [1.884, 40.925, 21.352], [3.769, 43.312, 19.353], [1.885, 45.027, 18.989], [3.77, 47.233, 21.96], [1.885, 45.572, 21.513], [3.77, 47.975, 19.544], [1.886, 49.723, 19.378], [3.77, 51.753, 22.252], [1.885, 50.057, 21.922], [3.769, 52.384, 19.803], [0.0, 22.115, 16.458], [0.0, 16.552, 16.42], [0.0, 10.996, 16.446], [0.0, 5.446, 16.486], [0.0, -0.111, 16.494], [3.768, 2.879, 16.485], [3.768, 25.092, 16.494], [3.768, 19.54, 16.501], [3.768, 13.993, 16.451], [3.768, 8.447, 16.447], [1.884, 18.015, 16.531], [1.884, 12.508, 16.535], [1.884, 6.96, 16.52], [1.884, 1.385, 16.425], [1.884, 23.597, 16.438], [1.884, 24.99, 14.643], [1.884, 19.437, 14.643], [1.884, 13.884, 14.643], [1.884, 8.33, 14.643], [1.884, 2.777, 14.643], [1.884, 5.553, 14.643], [1.884, 0.0, 14.643], [1.884, 22.214, 14.643], [1.884, 16.66, 14.643], [1.884, 11.107, 14.643], [0.0, 20.825, 14.462], [0.0, 15.272, 14.462], [0.0, 9.718, 14.462], [0.0, 4.165, 14.462], [0.0, 26.379, 14.462], [3.768, 0.0, 12.665], [3.768, 22.214, 12.665], [3.768, 16.66, 12.665], [3.768, 11.107, 12.665], [3.768, 5.553, 12.665], [0.0, 8.33, 12.665], [0.0, 2.777, 12.665], [0.0, 24.99, 12.665], [0.0, 19.437, 12.665], [0.0, 13.884, 12.665], [1.884, 23.602, 12.742], [1.884, 18.049, 12.742], [1.884, 12.495, 12.742], [1.884, 6.942, 12.742], [1.884, 1.388, 12.742], [1.884, 2.777, 10.84], [1.884, 24.99, 10.84], [1.884, 19.437, 10.84], [1.884, 13.884, 10.84], [1.884, 8.33, 10.84], [1.884, 11.107, 10.84], [1.884, 5.553, 10.84], [1.884, 0.0, 10.84], [1.884, 22.214, 10.84], [1.884, 16.66, 10.84], [3.768, 26.379, 10.775], [3.768, 20.825, 10.775], [3.768, 15.272, 10.775], [3.768, 9.718, 10.775], [3.768, 4.165, 10.775], [0.0, 5.553, 8.884], [0.0, 0.0, 8.884], [0.0, 22.214, 8.884], [0.0, 16.66, 8.884], [0.0, 11.107, 8.884], [0.0, 13.884, 8.884], [0.0, 8.33, 8.884], [0.0, 2.777, 8.884], [0.0, 24.99, 8.884], [0.0, 19.437, 8.884], [1.884, 1.388, 9.031], [1.884, 23.602, 9.031], [1.884, 18.049, 9.031], [1.884, 12.495, 9.031], [1.884, 6.942, 9.031], [1.884, 8.33, 7.05], [1.884, 2.777, 7.05], [1.884, 24.99, 7.05], [1.884, 19.437, 7.05], [1.884, 13.884, 7.05], [1.884, 16.66, 7.05], [1.884, 11.107, 7.05], [1.884, 5.553, 7.05], [1.884, 27.767, 7.05], [1.884, 22.214, 7.05], [0.0, 4.165, 7.119], [0.0, 26.379, 7.119], [0.0, 20.825, 7.119], [0.0, 15.272, 7.119], [0.0, 9.718, 7.119]]}}], "notes_on_the_results": {"why_null": "Values of electron_barrier_eV and hole_barrier_eV that aren't known to be sound are left out.", "notes": ["in the first cell, the atoms of the sheet's two lowest planes lie from 2.47 to 3.36 Å over the contact's top plane", "in the second cell, the atoms of the sheet's two lowest planes lie from 2.48 to 3.38 Å over the contact's top plane", "some of the sheet's atoms lie about a bond's length from the contact's, so mixed states may lie in its gap"]}, "run_times": ["starting structure from the learned potential PET-MAD, 2 runs (99 to 114 atoms): 87 to 159 s each on 16 vCPUs (AMD EPYC, Intel Xeon).", "r²SCAN+rVV10 relaxation in our DFT code, 2 runs (99 to 114 atoms): 381 to 1,282 s each on 60 vCPUs (AMD EPYC, Intel Xeon).", "r²SCAN+rVV10 single point in our DFT code, 2 runs (99 to 114 atoms): 147 to 228 s each on 60 vCPUs (AMD EPYC).", "r²SCAN+rVV10 single points on the whole and its two parts in our DFT code, 2 runs (99 to 114 atoms): 286 to 435 s each on 60 vCPUs (AMD EPYC, Intel Xeon)."]}